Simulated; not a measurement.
{"series": "recombinative desorption, as the site's atoms change (reaction: I* + H* → HI(g); crystal: Ge; face: (001)-2×1; cover of the other sites: H; site: the two atoms of one dimer)", "what_changes": "the site's atoms", "about": "These values are gathered from the members' own records, and the series may have further members that aren't given here. A pair of members is compared in the methods that have both. The methods disagree on it if two put it in opposite orders, each by more than any stated margin, and it's otherwise too close to tell if one is within that margin. Signs are counted likewise. A percentage is null where the mean size is within the margin. Agreement between methods doesn't show that they're right.", "quantities": [{"quantity": "the largest rise on the whole way from the reactants to the products, any desorption included, in eV", "methods_and_checks": ["Plane-wave PAW DFT on slabs in the DFT code, with no zero-point terms. A learned potential proposed the structures, r²SCAN+rVV10 converged them, and any other method is a single point on those. This sort of step missed our check against measurements. Against 6 measured barriers to the desorption of H₂ from Si, Ge and diamond, and of HCl and HBr from Ge, with zero-point terms added and the lowest of our mechanisms for each, r²SCAN+rVV10 was off by 0.33 eV on average (15% of their mean size), and too high in 4. On the same structures the error was 0.34 eV (15%) in HSE06-D3(BJ), 0.43 eV (19%) in rev-vdW-DF2, 0.49 eV (21%) in RPBE. Of 8 differences over 0.3 eV between those cases, r²SCAN+rVV10 had the right sign in 8, and was off by 0.63 eV (39%) on average. Most of the references rest on desorption peaks with an assumed prefactor, and are uncertain by about 15%. The largest misses, on diamond, are each for one mechanism. RPBE has no dispersion term, so can put a state that dispersion binds, as it does a large adsorbed molecule, far too high. The methods' agreement is therefore also counted without it. A value “on a cluster” is a hybrid's on the slab, corrected to the named method on a cluster that is cut from it, and so isn't independent of that hybrid's."], "members": [{"member": "at the two atoms of one dimer (Ge–I and Ge–H)", "note": "No saddle was found.", "r²SCAN+rVV10": 2.43, "HSE06-D3(BJ)": 2.51, "rev-vdW-DF2": 2.02, "RPBE": 1.67, "ωB97M-V on a cluster": 2.51}, {"member": "at the two atoms of one dimer (Ge–I and Sn–H)", "r²SCAN+rVV10": 2.06, "HSE06-D3(BJ)": 2.14, "rev-vdW-DF2": 1.65, "RPBE": 1.28, "ωB97M-V on a cluster": 2.18}], "agreement": {"margin": 0.03, "all methods but RPBE and ωB97M-V on a cluster": {"on_each_member's_sign": {"agree": 2, "disagree": 0}, "on_each_pair's_order": {"agree": 1, "disagree": 0}}, "all methods": {"on_each_member's_sign": {"agree": 2, "disagree": 0}, "on_each_pair's_order": {"agree": 1, "disagree": 0}}, "HSE06-D3(BJ) against r²SCAN+rVV10": {"on_each_member's_sign": {"agree": 2, "disagree": 0}, "on_each_pair's_order": {"agree": 1, "disagree": 0}, "mean_difference": 0.08, "mean_absolute_difference_as_percent_of_the_mean_size": 3.6, "mean_absolute_difference_in_changes_between_members_as_percent_of_their_mean_size": 0.0}, "rev-vdW-DF2 against r²SCAN+rVV10": {"on_each_member's_sign": {"agree": 2, "disagree": 0}, "on_each_pair's_order": {"agree": 1, "disagree": 0}, "mean_difference": -0.41, "mean_absolute_difference_as_percent_of_the_mean_size": 18.3, "mean_absolute_difference_in_changes_between_members_as_percent_of_their_mean_size": 0.0}, "RPBE against r²SCAN+rVV10": {"on_each_member's_sign": {"agree": 2, "disagree": 0}, "on_each_pair's_order": {"agree": 1, "disagree": 0}, "mean_difference": -0.77, "mean_absolute_difference_as_percent_of_the_mean_size": 34.3, "mean_absolute_difference_in_changes_between_members_as_percent_of_their_mean_size": 5.4}, "ωB97M-V on a cluster against r²SCAN+rVV10": {"on_each_member's_sign": {"agree": 2, "disagree": 0}, "on_each_pair's_order": {"agree": 1, "disagree": 0}, "mean_difference": 0.1, "mean_absolute_difference_as_percent_of_the_mean_size": 4.5, "mean_absolute_difference_in_changes_between_members_as_percent_of_their_mean_size": 10.8}}}, {"quantity": "the reaction energy, in eV", "methods_and_checks": ["Plane-wave PAW DFT on slabs in the DFT code, with no zero-point terms. A learned potential proposed the structures, r²SCAN+rVV10 converged them, and any other method is a single point on those. This sort of step missed our check against measurements. Against 6 measured barriers to the desorption of H₂ from Si, Ge and diamond, and of HCl and HBr from Ge, with zero-point terms added and the lowest of our mechanisms for each, r²SCAN+rVV10 was off by 0.33 eV on average (15% of their mean size), and too high in 4. On the same structures the error was 0.34 eV (15%) in HSE06-D3(BJ), 0.43 eV (19%) in rev-vdW-DF2, 0.49 eV (21%) in RPBE. Of 8 differences over 0.3 eV between those cases, r²SCAN+rVV10 had the right sign in 8, and was off by 0.63 eV (39%) on average. Most of the references rest on desorption peaks with an assumed prefactor, and are uncertain by about 15%. The largest misses, on diamond, are each for one mechanism. RPBE has no dispersion term, so can put a state that dispersion binds, as it does a large adsorbed molecule, far too high. The methods' agreement is therefore also counted without it. A value “on a cluster” is a hybrid's on the slab, corrected to the named method on a cluster that is cut from it, and so isn't independent of that hybrid's."], "members": [{"member": "at the two atoms of one dimer (Ge–I and Ge–H)", "r²SCAN+rVV10": 2.43, "HSE06-D3(BJ)": 2.51, "rev-vdW-DF2": 2.02, "RPBE": 1.67, "ωB97M-V on a cluster": 2.51}, {"member": "at the two atoms of one dimer (Ge–I and Sn–H)", "r²SCAN+rVV10": 2.06, "HSE06-D3(BJ)": 2.14, "rev-vdW-DF2": 1.65, "RPBE": 1.28, "ωB97M-V on a cluster": 2.18}], "agreement": {"margin": 0.03, "all methods but RPBE and ωB97M-V on a cluster": {"on_each_member's_sign": {"agree": 2, "disagree": 0}, "on_each_pair's_order": {"agree": 1, "disagree": 0}}, "all methods": {"on_each_member's_sign": {"agree": 2, "disagree": 0}, "on_each_pair's_order": {"agree": 1, "disagree": 0}}, "HSE06-D3(BJ) against r²SCAN+rVV10": {"on_each_member's_sign": {"agree": 2, "disagree": 0}, "on_each_pair's_order": {"agree": 1, "disagree": 0}, "mean_difference": 0.08, "mean_absolute_difference_as_percent_of_the_mean_size": 3.6, "mean_absolute_difference_in_changes_between_members_as_percent_of_their_mean_size": 0.0}, "rev-vdW-DF2 against r²SCAN+rVV10": {"on_each_member's_sign": {"agree": 2, "disagree": 0}, "on_each_pair's_order": {"agree": 1, "disagree": 0}, "mean_difference": -0.41, "mean_absolute_difference_as_percent_of_the_mean_size": 18.3, "mean_absolute_difference_in_changes_between_members_as_percent_of_their_mean_size": 0.0}, "RPBE against r²SCAN+rVV10": {"on_each_member's_sign": {"agree": 2, "disagree": 0}, "on_each_pair's_order": {"agree": 1, "disagree": 0}, "mean_difference": -0.77, "mean_absolute_difference_as_percent_of_the_mean_size": 34.3, "mean_absolute_difference_in_changes_between_members_as_percent_of_their_mean_size": 5.4}, "ωB97M-V on a cluster against r²SCAN+rVV10": {"on_each_member's_sign": {"agree": 2, "disagree": 0}, "on_each_pair's_order": {"agree": 1, "disagree": 0}, "mean_difference": 0.1, "mean_absolute_difference_as_percent_of_the_mean_size": 4.5, "mean_absolute_difference_in_changes_between_members_as_percent_of_their_mean_size": 10.8}}}]}